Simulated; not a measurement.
{"formula": "Sr2ScPd7P3", "space_group": "I-4m2", "property": "plasma frequency and Fermi velocity", "method": {"name": "r²SCAN", "program": "The DFT code and BoltzTraP2 26.3.1", "known_error": "In our tests on 28 metals, its plasma frequencies missed the measured ones by 13% in the median and were mostly too high, most of all in the magnets Fe and FeSn, at 1.7 and 2.6 times the measured."}, "notes": ["BoltzTraP2 interpolated the bands from 245 irreducible k-points. The sums over the Fermi surface are at 300 K, without spin–orbit coupling. The plasma frequency is Drude's, unscreened. All electrons are taken to have one mean free path λ, which isn't calculated. Correlations that make electrons heavier are left out."], "values": {"plasma_frequency_eV": 3.07, "rms_fermi_velocity_1e5_m_per_s": 4.27, "resistivity_times_mean_free_path_1e-16_ohm_m2": 23.6, "lowest_plasma_frequency_eV": 1.24, "highest_plasma_frequency_eV": 3.65, "resistivity_times_mean_free_path_along_best_axis_1e-16_ohm_m2": 16.7, "resistivity_times_mean_free_path_along_worst_axis_1e-16_ohm_m2": 137}, "structure": {"cell": {"a": 4.159, "c": 26.859}, "sites": [["Sr", "4e", 0, 0, 0.1648], ["Sc", "2a", 0, 0, 0], ["Pd", "2b", 0, 0, 0.5], ["Pd", "4e", 0, 0, 0.2916], ["Pd", "4f", 0, 0.5, 0.0701], ["Pd", "4f", 0, 0.5, 0.5712], ["P", "2c", 0, 0.5, 0.25], ["P", "4e", 0, 0, 0.3815]], "relaxed_in": "r²SCAN", "starting_structure": "a calculated one, made by putting other elements into a structure from the Materials Project or the Crystallography Open Database and relaxing it with the learned potential PET-OMat"}, "ground_state": {"method": "r²SCAN", "program": "dft", "energy_above_hull_meV_per_atom": 15, "magnetic_order": "none"}, "notes_on_the_results": {"notes": ["The plasma frequency is 3.65 eV in the ab plane and 1.24 along c, with a root mean square of 3.07. On their own k-mesh, these sums have 0.35 states per eV and atom at the Fermi level.", "The resistivity times λ is 16.7 × 10⁻¹⁶ Ω m² in the ab plane and 137 along c, with a harmonic mean of 23.6."]}, "run_times": {"this_property": ["r²SCAN single point with band energies (13 atoms, 200 k-points, bands at 45 k-points): 43 s on 4 vCPUs (AMD EPYC).", "r²SCAN single point with band energies, 4 runs (13 atoms, 200 k-points): from 19 s (bands at 106 k-points) to 50 s (bands at 320 k-points) on 16 vCPUs (AMD EPYC), summing to 2.4 min.", "BoltzTraP2, band interpolation and Boltzmann transport, 3 runs (13 atoms, 7 bands): from 3 s (45 irreducible k-points) to 5 s (106 irreducible k-points) on 4 vCPUs (AMD EPYC), summing to 12 s.", "Together these used 42 vCPU-minutes."]}}